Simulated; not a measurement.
{"formula": "Cu2S2O7", "space_group": "C2/c", "property": "Bader charges", "method": {"name": "r²SCAN, with Bader's analysis of the density", "program": "our DFT code", "known_error": "In our tests on over 100 crystals, our DFT code's and VASP's mean charges of an element differed by 0.01 e in the median, and by about 0.3 e at most, in perchlorates, where our DFT code's match a calculation with all the electrons."}, "notes": ["Sites are numbered by element in the order of the structure's list, and are given only where an element's atoms differ by 0.05 e or more.", "A Bader charge is not an oxidation state: in a salt it's usually smaller, and in an alloy it also counts how the atoms share the space.", "Our own script averages the atoms' charges, and gives any maximum of the density on a bond between two like atoms of a non-metal or metalloid to those atoms.", "The remaining notes are on the crystal's structure and ground state.", "r²SCAN binds monovalent Cu in oxides too weakly against divalent Cu and the metal, by about 0.1 eV for each Cu atom in our test against measurement. So it makes Cu₂O unstable against CuO and Cu, though the real one is stable.", "r²SCAN puts Cu's and Ag's filled d levels too high, so such a compound's gap is typically 0.8 to 1.5 eV too narrow, and can close."], "structure": {"cell": {"a": 7.042, "b": 8.604, "c": 10.582, "beta": 111.82}, "sites": [["Cu", "8f", 0.1925, 0.0451, 0.0171], ["S", "8f", 0.2231, 0.183, 0.2984], ["O", "4e", 0, 0.2705, 0.25], ["O", "8f", 0.1453, 0.2093, 0.6052], ["O", "8f", 0.1982, 0.0311, 0.3519], ["O", "8f", 0.2358, 0.3314, 0.8262]], "relaxed_in": "r²SCAN", "starting_structure": "a calculated one from the Alexandria database"}, "values": {"mean_charges_e": {"Cu": 0.79, "S": 3.98, "O": -1.36}, "charges_of_unlike_sites_e": {"O1": -1.27, "O2": -1.38, "O3": -1.37, "O4": -1.37}, "mean_basin_volumes_Å3": {"Cu": 16.2, "S": 3.8, "O": 15.5}}, "ground_state": {"method": "r²SCAN", "program": "our DFT code", "energy_above_hull_meV_per_atom": 159, "magnetic_order": "none"}, "notes_on_the_results": {"notes": ["The remaining notes are on the crystal's structure and ground state.", "Another structure of this formula, one built by analogy with a form of Ag₂S₂O₇, in space group P-1, lies 12 meV per atom below the crystal."]}, "run_times": {"this_property": ["Our DFT code, r²SCAN single point with Bader charges (22 atoms, 135 k-points): 20 s on 16 vCPUs (AMD EPYC)."]}}